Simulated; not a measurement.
{"formula": "K2TeBr6", "space_group": "Fm-3m", "property": "band gap under pressure", "method": {"name": "r²SCAN+rVV10, from cells of slightly less and more volume with the shape and atoms relaxed, at 0 K", "program": "dft", "known_error": "In our tests of r²SCAN on nine mostly stiff crystals without moments, the gap's dE/d ln V was on average 1.0 eV from the measured one and its dE/dP 7 meV per GPa, though a soft crystal's error per GPa can be many times that."}, "notes": ["The slopes leave out spin–orbit coupling, which can change them.", "The remaining notes are on the crystal's structure and ground state.", "A real form can lie above another if it is made at high pressure or temperature. DFT can also misrank two forms, as r²SCAN puts rutile above anatase, and hcp Co above bcc.", "The gap of a halide in r²SCAN+rVV10 is typically 25 to 35% too narrow, by our tests."], "values": {"gap_slope_with_pressure_meV_per_GPa": -131, "gap_slope_with_log_volume_eV": 2.26, "least_direct_gap_slope_with_log_volume_eV": 1.15, "hydrostatic_bulk_modulus_GPa": 17.3}, "structure": {"cell": {"a": 10.621}, "sites": [["K", "8c", 0.25, 0.25, 0.25], ["Te", "4a", 0, 0, 0], ["Br", "24e", 0.2541, 0, 0]], "relaxed_in": "r²SCAN+rVV10", "starting_structure": "a calculated one from the Materials Project"}, "ground_state": {"method": "r²SCAN+rVV10", "program": "dft", "energy_above_hull_meV_per_atom": 23, "band_gap_eV": 1.98, "band_gap_with_spin_orbit_eV": 1.89, "magnetic_order": "none"}, "notes_on_the_results": {"notes": ["With 2% less and more volume (steps of 0.02 in ln V), and the shape and atoms relaxed, the pressure changes by +0.37 and −0.32 GPa, which is a bulk modulus of 17.3 GPa.", "The r²SCAN+rVV10 gap changes by −46 meV when squeezed and by +44 meV when stretched, so dE/d ln V is 2.26 eV and dE/dP is −130.6 meV per GPa.", "The least direct gap changes by −23 meV when squeezed and by +23 meV when stretched, so its dE/d ln V is 1.15 eV and its dE/dP is −66.6 meV per GPa.", "The remaining notes are on the crystal's structure and ground state.", "The crystal lies 23 meV per atom above another structure of this formula, a measured one (COD 2107057) in space group P2_1/c."]}, "run_times": {"this_property": ["r²SCAN+rVV10 relaxation in a fixed cell, 3 runs (9 atoms, 5×5×5 k-mesh): from 9 s (2 steps) to 17 s (3 steps) on 4 vCPUs (AMD EPYC), summing to 36 s.", "r²SCAN+rVV10 single point with band energies, 3 runs (9 atoms, 3×3×3 k-mesh, bands at 10 k-points): 5 to 6 s each on 4 vCPUs (AMD EPYC), summing to 17 s.", "Together these used 3.5 vCPU-minutes."]}}